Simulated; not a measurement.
{"formula": "Hf2CrIr", "space_group": "Fm-3m", "property": "orbital make-up of the electronic states", "method": {"name": "r²SCAN, with Löwdin's projections of the states", "program": "our DFT code", "known_error": "In our tests on 61 crystals, our DFT code and VASP agreed within 0.05 eV on a centre and 1 point on a share nine times in ten, but another choice of orbitals often changes a share by 10 to 60% of itself, and typically moves a centre by 0.1 eV, or by 0.3 for an early metal's d and 0.7 for a metal's p."}, "notes": ["Our DFT code projects the states on free atoms' orbitals, made orthogonal by Löwdin's method, and our own script averages over energy, so counts and shares are approximate.", "A shell's centre is the mean energy of the middle 80% of its filled states, over all its element's atoms, and its marks are the means around their 10% and 90% points. Its count includes its share of the bonds, so a formally empty shell has one too.", "Energies are from the Fermi level, and states are counted down to −12 eV, or −17 for Hf 5d and Cr 3d. A shell may have gaps between its marks, so its centre is a mean and needn't be a level. Weight in a distant band can pull a mark far out, and the centre too.", "Densities of states are of both spins, and are converged to about 5%, except beside narrow peaks and in dips. Those at the Fermi level are averaged over about 0.1 eV, so beside a steep edge they take in its tail.", "The rest of the states lies in shells that aren't named, such as most elements' outer s, or in no orbital, as between the atoms. Most metals' empty p shells aren't projected on, so their neighbours' counts and shares take in part of that weight.", "These states are calculated without spin–orbit coupling, which would split Hf 5d and Ir 5d.", "The remaining notes are on the crystal's structure and ground state.", "r²SCAN puts the magnetic metals Cr, Fe and Co too low in energy beside many of their compounds, so one that has been made can seem unstable, most of all where that element is among its competing phases.", "r²SCAN can give a metal moments that are too large, or that the real one lacks, and can choose the wrong order."], "structure": {"cell": {"a": 6.461}, "sites": [["Hf", "8c", 0.25, 0.25, 0.25], ["Cr", "4a", 0, 0, 0], ["Ir", "4b", 0.5, 0.5, 0.5]], "relaxed_in": "r²SCAN", "starting_structure": "a calculated one from the Alexandria database"}, "values": {"filled_shells": {"Hf 5d": {"electrons_per_atom": 3.0, "centre_eV": -2.66, "lower_mark_eV": -4.9, "upper_mark_eV": -0.5}, "Cr 3d": {"electrons_per_atom": 5.2, "centre_eV": -1.38, "lower_mark_eV": -3.5, "upper_mark_eV": -0.3}, "Ir 5d": {"electrons_per_atom": 7.8, "centre_eV": -3.73, "lower_mark_eV": -4.7, "upper_mark_eV": -2.2}}, "states_at_the_fermi_level_per_eV_per_atom": 0.82, "mean_states_per_eV_per_atom_in_ranges_from_the_fermi_level": {"−1.5 to 0 eV": 1.01, "−0.3 to 0 eV": 0.86, "0 to 0.3 eV": 0.61, "0 to 1.5 eV": 0.73}, "shares_at_the_fermi_level_percent": {"Cr 3d": 58, "Hf 5d": 26, "Ir 5d": 7, "the rest": 9}, "states_at_the_fermi_level_per_eV_per_atom_of_its_element": {"Hf 5d": 0.42, "Cr 3d": 1.9, "Ir 5d": 0.21}}, "ground_state": {"method": "r²SCAN", "program": "our DFT code", "energy_above_hull_meV_per_atom": 132, "magnetic_order": "ferromagnetic"}, "notes_on_the_results": {"notes": ["Within 1.5 eV of the Fermi level the density of states, per eV and atom and averaged over about 0.1 eV, is highest (1.91) at the lower end of that range. Within 1.5 eV of the Fermi level it is lowest (0.24) at +0.50 eV."]}, "run_times": {"this_property": ["Our DFT code, r²SCAN single point with density of states (4 atoms, 10×10×10 k-mesh, 18×18×18 k-mesh for the density of states, spin-polarised): 96 s on 4 vCPUs (Intel Xeon)."]}}